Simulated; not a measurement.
{"formula": "In2GaCrO6", "space_group": "R3", "property": "Bader charges", "method": {"name": "r²SCAN+U (U = 1 eV on Cr), with Bader's analysis of the density", "program": "our DFT code", "known_error": "In our tests on over 100 crystals, our DFT code's and VASP's mean charges of an element differed by 0.01 e in the median, and by about 0.3 e at most, in perchlorates, where our DFT code's match a calculation with all the electrons."}, "notes": ["A Bader charge is not an oxidation state: in a salt it's usually smaller, and in an alloy it also counts how the atoms share the space.", "Our own script averages the atoms' charges, and gives any maximum of the density on a bond between two like atoms of a non-metal or metalloid to those atoms.", "The remaining notes are on the crystal's structure and ground state.", "In our tests on oxides, the gap in r²SCAN with a U missed measured ones by 0.5 eV on average, and was about as often too wide as too narrow.", "r²SCAN+U can choose the wrong magnetic order, or give one to a crystal that really has none."], "caution": "The crystal's structure or ground state is in some doubt; see the notes after the results.", "values": {"mean_charges_e": {"In": 1.96, "Ga": 2.0, "Cr": 1.88, "O": -1.3}, "mean_basin_volumes_Å3": {"In": 11.8, "Ga": 7.1, "Cr": 7.8, "O": 11.9}}, "structure": {"cell": {"a": 5.255, "c": 13.786}, "sites": [["In", "3a", 0, 0, 0], ["In", "3a", 0, 0, 0.4978], ["Ga", "3a", 0, 0, 0.2161], ["Cr", "3a", 0, 0, 0.7119], ["O", "9b", 0.0552, 0.3496, 0.2835], ["O", "9b", 0.0565, 0.7057, 0.784]], "relaxed_in": "r²SCAN+U (U = 1 eV on Cr)", "starting_structure": "a calculated one from the Alexandria database"}, "ground_state": {"method": "r²SCAN+U", "program": "our DFT code", "energy_above_hull_meV_per_atom": 45, "magnetic_order": "ferromagnetic", "kind_of_order_is_decided_in_this_method": false}, "notes_on_the_results": {"notes": ["The remaining notes are on the crystal's structure and ground state.", "The magnetic order is undecided, since the lowest states are too close to rank with confidence.", "The gap depends on the order: in r²SCAN+U and on the same k-points, another state, with opposed spins and no net moment, has a gap that is 0.15 eV wider."]}, "run_times": {"this_property": ["Our DFT code, r²SCAN+U single point with Bader charges (10 atoms, 8×8×8 k-mesh, spin-polarised): 41 s on 16 vCPUs (AMD EPYC)."]}}